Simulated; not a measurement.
{"formula": "BaCuSeF", "space_group": "P4/nmm", "property": "relaxed structure and ground state", "method": {"name": "PBEsol", "program": "VASP 6.6.1", "in_general": "The crystal is relaxed with density functional theory in VASP, a plane-wave PAW code, using PBEsol, a GGA functional, with spin. DFT starts from a learned potential's guess (PET-MAD or PET-OMat) where that lies near the starting structure, and from the starting structure too where the guess goes far. A few collinear magnetic orders are tried wherever a moment survives, and the relaxation keeps the starting symmetry unless such an order lowers it. All this is at 0 K, for perfectly ordered crystals, without zero-point energy, spin–orbit coupling, a Hubbard U or long-range dispersion forces. VASP gives the energies, forces and stresses, and our own optimiser moves the atoms and the cell, with the stress corrected for the finite cutoff."}, "values": {"volume_Å3_per_atom": 19.62, "density_g_per_cm3": 6.32, "formation_energy_eV_per_atom": -2.054, "band_gap_eV": 1.33, "least_direct_gap_eV": 1.33, "magnetic_order": "none"}, "structure": {"origin_choice": 2, "cell": {"a": 4.168, "c": 9.037}, "sites": [["Ba", "2c", 0.25, 0.25, 0.3274], ["Cu", "2a", 0.75, 0.25, 0], ["Se", "2c", 0.25, 0.25, 0.8471], ["F", "2b", 0.75, 0.25, 0.5]], "relaxed_in": "PBEsol", "starting_structure": "a calculated one from the Materials Project", "before_relaxation": {"space_group": "P4/nmm", "origin_choice": 2, "cell": {"a": 4.264, "c": 9.247}, "sites": [["Ba", "2c", 0.25, 0.25, 0.3276], ["Cu", "2a", 0.75, 0.25, 0], ["Se", "2c", 0.25, 0.25, 0.8488], ["F", "2b", 0.75, 0.25, 0.5]]}}, "notes_on_the_results": {"notes": ["Relaxed BaCuSeF: space group P4/nmm, 8 atoms in the primitive cell, 19.62 Å³ per atom, 6.32 g/cm³", "Neighbours: Ba has 4 F at 2.60 Å and 4 Se at 3.34 Å [BaF₄Se₄ square antiprism]. Cu has 4 Se at 2.50 Å and 4 Cu at 2.95 Å [CuSe₄ tetrahedron]. Se has 4 Cu at 2.50 Å and 4 Ba at 3.34 Å. F has 4 Ba at 2.60 Å. The shortest Ba–Cu distance is 3.62 Å.", "Formation energy: −2.054 eV per atom, from bcc Ba (space group Im-3m), fcc Cu (space group Fm-3m), trigonal Se (space group P3_121) and F₂ molecules.", "Magnetism: no moments survive from a start with parallel spins.", "Band gap (PBEsol): 1.33 eV, direct, at Γ."]}, "run_times": {"this_calculation": ["VASP, PBEsol single point, 2 runs (8 atoms): 26 s (128 k-points) and 49 s (32 k-points, spin-polarised, light settings) on 16 vCPUs (Intel Xeon).", "The learned potential PET-OMat, finite-difference Hessian to precondition DFT's relaxation (8 atoms): 9 s on 4 vCPUs (AMD EPYC).", "VASP, PBEsol relaxation (8 atoms, 32 k-points, 3 steps): 66 s on 16 vCPUs (AMD EPYC).", "VASP, PBEsol single point with band energies (8 atoms, 64 k-points, bands at 83 k-points): 53 s on 16 vCPUs (Intel Xeon).", "Together these used 52 vCPU-minutes."]}}